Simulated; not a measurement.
{"formula": "Hf7ZrO16", "space_group": "I-4m2", "property": "band gap's change with temperature", "method": {"name": "the non-adiabatic theory of Allen, Heine and Cardona, with r²SCAN's electrons and harmonic phonons from displaced atoms in a supercell", "program": "VASP 6.6.1, with our DFT code for the Born charges and the electronic permittivity; UPET 0.3.1 for the learned potentials; phonopy 4.13.0 to test the phonons; and our own scripts for the force constants, the longest polar waves and Fröhlich's estimate", "known_error": "In our tests on tetrahedral group IV, III–V and II–VI semiconductors, 12 slopes near 300 K were typically 12% off measurement, mostly too gentle, and 15 zero-point shifts 40% off (most against the values in Miglio et al., arXiv:2011.12765), mostly too large in size, but other crystals may err far more: in LiH the method missed nearly all of the gap's measured fall from 0 to 300 K."}, "notes": ["The phonons were calculated in one supercell, of 96 atoms and with one wave vector for its electrons, and interpolated to a mesh of 12×12×12, with a correction for longer polar waves.", "A broadening of the levels by 20 meV leaves the polar phonons' part of the slope unsure by about 20%, and usually too steep.", "The interpolation has the atoms' dipoles but not their quadrupoles, which overstates the piezoelectric coupling to sound, and can steepen the gap's fall by a few hundredths of a meV/K.", "With Hf, spin–orbit coupling can change an edge and its shift.", "Each shift, and each change of the cell, is from the static crystal, whose atoms are at rest. A band edge's shift is positive upward in energy. The edges' wave vectors are the ground state's, and a real or warm crystal may order its valleys otherwise. Excitons, spin–orbit coupling and the phonons' anharmonicity are left out.", "Fröhlich's binding, αħω, is what the field of the polar phonons alone would give a carrier at its band edge, and is only for comparison. Its mass is the square of the mean of √m over directions and over the edge's bands, a polar phonon's energy from the edge.", "The remaining notes are on the crystal's structure and ground state.", "The gap in r²SCAN is typically 20 to 30% too narrow, by our tests."], "caution": "Some of these results are doubtful; see the notes after them.", "values": {"slope_at_300_K_meV_per_K": null, "zero_point_shift_meV": null, "shift_at_300_K_meV": null}, "structure": {"cell": {"a": 7.16, "c": 10.412}, "sites": [["Hf", "2a", 0, 0, 0], ["Hf", "4f", 0, 0.5, 0.0005], ["Hf", "8h", 0.2501, 0.7501, 0.25], ["Zr", "2b", 0, 0, 0.5], ["O", "8i", 0.2484, 0, 0.152], ["O", "8i", 0.2504, 0, 0.9021], ["O", "8i", 0.2503, 0, 0.6521], ["O", "8i", 0.2515, 0, 0.4013]], "relaxed_in": "r²SCAN", "starting_structure": "an ordered model of a disordered alloy, made by putting other elements into a structure from the Materials Project or the Crystallography Open Database and relaxing it with the learned potential PET-OMat"}, "ground_state": {"method": "r²SCAN", "program": "our DFT code", "energy_above_hull_meV_per_atom": 45, "band_gap_eV": 5.1, "band_gap_with_spin_orbit_eV": 5.1, "magnetic_order": "none"}, "notes_on_the_results": {"notes": ["No value is given.", "In r²SCAN a phonon branch is imaginary or nearly so between the wave vectors that were calculated.", "Either the crystal is close to a distortion or the interpolation fails, and harmonic averages can't be trusted.", "The run's numbers follow all the same, and may be far off.", "At a fixed lattice, zero-point motion moves the valence edge by +247 meV and the conduction edge by −284, and so the gap by −531.", "At 300 K these are +322, −373 and −696 meV.", "For comparison, the long-range field of polar phonons alone would bind a hole by 231 meV (α = 3.8, with ⟨√m⟩² = 1.6 electron masses), and an electron by 196 meV (α = 3.2, with ⟨√m⟩² = 1.1 electron masses).", "That is Fröhlich's αħω, with ε∞ = 4.8, an ε₀ of about 77, which is too large to be sure of, and a mean polar phonon of 61 meV.", "The phonons' mean energy is 45 meV.", "The atoms' root mean square displacements along one axis at 0 and 300 K are, in pm: O 5.5 and 8.3; Zr 3.3 and 6.5; Hf 2.9 and 6.5.", "The crystal distorts, or has imaginary modes at rest or under a slight strain, in the learned potential PET-OMAD, which relaxes the structure in place of DFT.", "The thermal expansion is left out, since in the learned potential PET-MAD, which relaxes the structure in place of DFT, the crystal's phonons, averaged over its pulls and pushes, have an imaginary mode of 51i cm⁻¹.", "It may be unstable, or turn so under a slight strain, but a potential can also invent such a mode.", "Without the expansion there are no totals.", "At a fixed lattice, the gap changes by −0.988 meV/K near 300 K.", "None of these shifts is settled.", "Halving that mesh moves the shifts at 0 and 300 K by 11 and 0 meV, and the slope by 0.04 meV/K.", "Another valley lies close to the valence edge, and may shift differently.", "Some phonons come out imaginary or next to zero from the interpolation, and the imaginary ones are left out.", "A second run, in a wider supercell, could outlast the 20 hours that a run is given here.", "In VASP's runs for the vibrations, the gap between the wave vectors of the ground state's edges is 5.05 eV before any shift."]}, "run_times": {"this_property": ["Our DFT code, r²SCAN single point (24 atoms, 75 k-points): 22 s on 4 vCPUs (AMD EPYC).", "Our DFT code, r²SCAN DFPT permittivity and Born charges with their ground state (24 atoms, 75 k-points, 75-point k-mesh for the density and further k-points of its own for the field's response): 11 s on 16 vCPUs (AMD EPYC).", "The learned potential PET-OMAD, relaxation, and quasi-harmonic phonons in supercells (24-atom unit cell): 4.2 min on 4 vCPUs (AMD EPYC).", "The learned potential PET-MAD, relaxation, and quasi-harmonic phonons in supercells (24-atom unit cell): 5.7 min on 4 vCPUs (AMD EPYC).", "Our DFT code, r²SCAN single point with band energies, 4 runs (24 atoms, 75 k-points): from 20 s (bands at 3 k-points) to 31 s (bands at 12 k-points) on 4 vCPUs (AMD EPYC), summing to 1.8 min."]}}